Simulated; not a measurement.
{"fragment": "SiH3SiHSiH3", "formula": "Si3H7", "face": "IrSi(011)", "about": "Part of a network of reactions for the thermal atomic layer deposition of IrSi on itself. The slab was cut from the crystal at rev-vdW-DF2's lattice (a = 5.556, b = 3.295, c = 6.265 Å), and is 7.4 Å thick, with its lowest 50% of atoms held and Si outermost. In rev-vdW-DF2 it had the lowest surface energy, by only 1 to 3%, of 38 endings of 9 low-index faces that aren't polar, each in its smallest cell, at chemical potentials midway between those of the film's equilibria with its two neighbouring solids. In rev-vdW-DF2's tests of this slab with Cl, CO and an adatom, a finer k-mesh than the energies' moved an energy of adsorption by up to 0.03 eV (1.6%), and more held layers by 0.07 eV (4.1%), where the percentages are of those energies' mean size.", "method": "Plane-wave PAW DFT. rev-vdW-DF2 made the structures and vibrations, from starts that learned potentials proposed, and r²SCAN+rVV10, optB88-vdW and RPBE are single points on those structures. optB88-vdW is close kin to rev-vdW-DF2, so their agreement shows little, and RPBE has no dispersion, so it binds large fragments too weakly. A star marks what is adsorbed. Each fragment is alone in its cell on a clean face, where a film that grows is crowded and rough. Energies are electronic, with no zero-point energy unless they say so. The slab is Ir48Si48, with its lowest 48 atoms held, in a cell of 1.57 nm² by 25 Å, with a dipole correction. Its k-mesh is 2×2 shifted for structures and 2×2 shifted for energies, which are extrapolated from a Gaussian smearing of 0.2 eV. Each energy had a search for lower electronic states. rev-vdW-DF2's also tested for a magnet, and the other methods have spin only where it found one. Free molecules and solids were relaxed in rev-vdW-DF2 too, in cells and meshes of their own, and each method has one cutoff for them and the slab. Atoms count as bonded within 1.22 times the sum of their covalent radii plus 0.1 Å, and hollows of different stacking aren't told apart. Wavenumbers are with the slab held still, so by the reduced mass the stretch of a bond to one of its atoms is too low, by up to about half where that atom is much the lighter.", "search": "The learned potential PET-MAD relaxed 48 starts, which were made by docking it at random sites. It then tried 32 changes to the lowest. Another learned potential relaxed 96 more starts. DFT relaxed 4 of the proposed structures.", "known_errors": ["Against 9 binding energies of H, O and small molecules on Ru, Rh and Ir, derived from measurements, the mean absolute error was 0.33 eV (29% of the mean size) in rev-vdW-DF2, 0.49 (43%) in r²SCAN+rVV10, 0.33 (29%) in optB88-vdW and 0.29 (25%) in RPBE. In rev-vdW-DF2, all of them were too strong. RPBE's error is mostly that of NH₃ and two alkanes, which it binds too weakly or not at all. In rev-vdW-DF2, 7 differences between them of over 0.2 eV (0.61 on average) were 25% off, and 100% had the right sign. So rev-vdW-DF2 missed our pass mark (0.2 eV and 25%, with differences under 50% off and 85% right in sign). Trends between faces are barely tested. No measured case had a halogen, a precursor or a large ligand, or was on Mo or a compound.", "A random 75 early fragments were searched again, about three times as hard and from another seed. In rev-vdW-DF2 that found a state over 0.1 eV lower (3% of a mean formation energy) in 6 of them, by at most 0.8 eV. The larger ones among them had had about 50 to 65 starts on PET-MAD, where later ones have 112."], "first_starts_that_became_something_else_on_PET-MAD": {"SiH3SiHSiH2* + H*": 10, "SiH3SiSiH2* + 2 H*": 5, "SiH3SiSiH3* + H*": 1, "SiH3SiSiH* + 3 H*": 1, "others": 1}, "formation_energy_eV": {"reaction": "3 SiH4(g) → SiH3SiHSiH3* + 2.5 H2(g)", "rev-vdW-DF2": -2.16, "r²SCAN+rVV10": -2.48, "optB88-vdW": -1.96, "RPBE": -1.03, "range": "1.45 eV, 76% of their mean size (0.52 eV without RPBE)", "signs": "agree"}, "in_rev-vdW-DF2": {"bonded": "Si to 1 Ir and 1 Si; H to 1 Si; Si to 2 Ir and 1 Si", "bonds_to_the_slab_Å": {"Si1–Ir(s)": [2.4], "Si1–Si(s)": [2.51], "H2–Si(s)": [1.72], "Si5–Ir(s)": [2.35, 2.41], "Si5–Si(s)": [2.91]}, "own_bonds_Å": {"Si1–H2": 1.64, "Si1–H3": 1.5, "Si1–H4": 1.49, "Si1–Si5": 2.81, "Si5–H6": 1.53, "Si5–Si7": 2.35, "Si7–H8": 1.5, "Si7–H9": 1.5, "Si7–H10": 1.49}, "bader_charge_e": 0.67, "bader_charges_e": {"Si1": 2.04, "Si5": 1.18, "Si7": 1.98}, "work_function_eV": {"clean": 4.95, "with_it": 4.7}, "d_band_centre_of_the_bonded_atoms_when_clean_eV": -2.11, "largest_move_of_a_slab_atom_Å": 0.51, "wavenumbers_cm-1": "51 68 73 125 137 204 269 284 307 394 448 475 478 542 577 597 712 795 830 892 905 910 1258 1471 1950 2123 2126 2138 2145 2147", "poses_and_their_eV_above_it_on_the_structures_mesh": [["Si to 1 Ir and 1 Si; H to 1 Si; Si to 2 Ir and 1 Si", 0.0], ["Si to 2 Ir; Si to 1 Ir and 1 Si; H to 1 Si", 0.03], ["H to 1 Si (×2); Si to 2 Ir and 1 Si; Si to 1 Ir and 1 Si", 0.15]], "structure_Å": "Si1 0.00 0.00 2.09; H2 0.72 -1.44 1.77; H3 1.08 0.52 2.99; H4 -1.11 -0.57 2.92; Si5 -1.70 2.13 1.40; H6 -2.82 1.31 2.04; Si7 -0.97 3.69 2.99; H8 -0.57 3.02 4.27; H9 -2.08 4.64 3.27; H10 0.20 4.43 2.42; Ir(s) -0.20 0.97 -0.09; Si(s) 0.59 -1.34 0.06; Ir(s) -2.22 2.87 -0.78; Si(s) -4.19 1.68 -0.05"}, "doubts": ["Some of these results are doubtful; see the notes after them."], "notes_on_the_results": {"doubts": ["In DFT 1 of its 4 starts didn't stay whole, and the lowest of those became SiH3SiHSiH2* + H*, so this minimum may be a high and short-lived one, whose energy is no guide to how strongly the face binds it."]}, "run_times": ["a search for a fragment's poses with the learned potential PET-MAD (106 atoms): 420 s on 16 vCPUs (AMD EPYC).", "relaxations with a learned potential, and not DFT (106 atoms): 17 s on one shared H100.", "rev-vdW-DF2 relaxation of a slab, 5 runs (96 to 106 atoms): 55 to 696 s each on 16 vCPUs (AMD EPYC, Intel Xeon).", "rev-vdW-DF2 single point on a slab, with a search for lower electronic states, 4 runs (96 to 106 atoms): 29 to 523 s each on 16 vCPUs (AMD EPYC, Intel Xeon).", "r²SCAN+rVV10 single point on a slab, with a search for lower electronic states, 2 runs (96 to 106 atoms): 116 to 605 s each on 16 vCPUs (AMD EPYC, Intel Xeon).", "optB88-vdW single point on a slab, with a search for lower electronic states, 2 runs (96 to 106 atoms): 31 to 59 s each on 16 vCPUs (AMD EPYC, Intel Xeon).", "RPBE single point on a slab, with a search for lower electronic states, 2 runs (96 to 106 atoms): 21 to 28 s each on 16 vCPUs (AMD EPYC, Intel Xeon).", "rev-vdW-DF2 force constants of an adsorbate by finite differences in the DFT code, 2 runs (106 atoms): 568 to 1,443 s each on 16 vCPUs (AMD EPYC, Intel Xeon)."]}